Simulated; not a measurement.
{"formula": "Ag3MoI2Cl6", "space_group": "C2/m", "property": "magnetic ground state among collinear orders", "method": {"name": "r²SCAN+U+rVV10 (U = 2.7 eV on Mo)", "program": "dft", "known_error": "On oxides and halides with a U in our tests, it told rightly whether a magnet has a net moment or is an antiferromagnet in 158 of 184, missed measured ordered moments by 0.3 μB on average, and gave an order to 10 of 11 that really have none. Its competing phases and elements may have used any of our builds. Put on one zero, their energies agreed within 0.13 meV per atom in nine of ten, but about one magnetic run in fifty ended in another state."}, "notes": ["The moments are spins alone, and a site's is that within a sphere whose radius is about 0.4 of its atom's shortest bond. That holds only a third to three quarters of a 4d or 5d ion's spin.", "A label such as Ag1 counts that element's sites, in the structure's order.", "The polarisation is averaged over about 0.1 eV."], "caution": "Some of these results are doubtful; see the notes after them.", "values": {"magnetic_order": "ferromagnetic", "kind_of_order_is_decided_in_this_method": true, "net_moment_μB_per_formula_unit": 1.0, "magnetisation_T": 0.037, "site_moments_μB": {"Ag1": -0.08, "Ag2": -0.12, "Mo": 1.47, "I": -0.13, "Cl1": -0.05, "Cl2": -0.05}, "spin_polarisation_at_fermi_level_percent": 95, "whole_band_gap_of_the_insulating_spin_eV": 1.84, "list_of_orders": [{"order": "parallel spins", "energy_meV_per_magnetic_atom": 0}, {"order": "spins opposed in all of the Mo–Mo pairs at 5.90 Å, none at 7.53 Å and none at 8.00 Å", "energy_meV_per_magnetic_atom": 13.1}, {"order": "spins opposed in none of the Mo–Mo pairs at 5.90 Å, half at 7.53 Å and 1/4 at 8.00 Å", "energy_meV_per_magnetic_atom": 28}, {"order": "spins opposed in all of the Mo–Mo pairs at 5.90 Å, all at 7.53 Å and half at 8.00 Å", "energy_meV_per_magnetic_atom": 57}]}, "structure": {"cell": {"a": 14.115, "b": 7.526, "c": 5.902, "beta": 91.71}, "sites": [["Ag", "2a", 0, 0, 0], ["Ag", "4f", 0.25, 0.25, 0.5], ["Mo", "2d", 0, 0.5, 0.5], ["I", "4i", 0.1826, 0, 0.1944], ["Cl", "4i", 0.361, 0, 0.7323], ["Cl", "8j", 0.0729, 0.2753, 0.7298]], "relaxed_in": "r²SCAN+U+rVV10 (U = 2.7 eV on Mo)", "starting_structure": "a calculated one from the Alexandria database"}, "ground_state": {"method": "r²SCAN+U+rVV10", "program": "dft", "energy_above_hull_meV_per_atom": 72}, "notes_on_the_results": {"notes": ["By their coarse meshes of k-points, the list's energies can be several meV off.", "This is the lowest state found from 19 collinear starts. The list's distances and energies, per Mo, are from rougher runs with fewer k-points, on the structure relaxed from parallel spins. With the full k-points, and relaxed only where that promised a gain, the best other state of short period lies 10.5 meV per Mo higher. An order that turns over less often, as with two layers up and two down, or unevenly, as with one spin in four, lies closer to parallel spins, at 0 meV per Mo in the rougher runs, but isn't counted as the best other state. The list leaves out further states, from +59 up.", "The electrons with a U may settle in several states, and this is the lowest that a search found in this cell.", "It is a half-metal, with its gap in the minority spin.", "Its bands and formation energy have no values with spin–orbit coupling, since the further runs for that didn't find the crystal's magnetic state again.", "The sizes of their spin moments in μB with the coupling, and in brackets without it, are: Ag 0.14 (0.15), Mo 1.78 (1.78), I 0.18 (0.19), net 1.13 (1.00) per formula unit.", "The crystal comes out as a metal with its U, which suits insulators: a U favours moments, and an order of charges or orbitals that would open a gap can be missed."]}}